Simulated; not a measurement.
{"formula": "InGaAs2", "space_group": "I-42d", "property": "vacancy", "of": {"defect": "Ga vacancy", "charge": 0}, "method": {"name": "r²SCAN+rVV10 supercell, relaxed in a fixed cell", "program": "our DFT code", "known_error": "In 25 pure metals the vacancy's energy was 0.3 eV from the measured one on average and up to 1.1 eV off, and five vacancies other than O's in compounds with a gap were 0.2 to 1.1 eV too low; no alloy or metallic compound was checked, and of magnetic compounds only two oxides, whose O vacancies were 0.3 and 0.9 eV too high."}, "notes": ["It is in a supercell of 64 atoms that repeats every 11.8 Å.", "In the compound the chemical potential of Ga is at most its element's, and wherever it is lower, the vacancy costs less by as much.", "This functional tends to spread holes that may really be localised, with a distortion and a deep level, and no starting structure was made to localise a single one.", "Only the neutral defect was calculated, though in a crystal with a gap a charged one may cost less.", "The remaining notes are on the crystal's structure and ground state.", "Only estimates put some other structures of this formula higher, so one may still be lower. They rest partly on a stored DFT result in VASP's r²SCAN+rVV10, shifted by a fit to the scale of our DFT code's r²SCAN+rVV10, and partly on a structure that a learned potential relaxed, and DFT didn't."], "caution": "Some of these results are doubtful; see the notes after them.", "structure": {"cell": {"a": 5.875, "c": 11.654}, "sites": [["In", "4a", 0, 0, 0], ["Ga", "4b", 0, 0, 0.5], ["As", "8d", 0.2757, 0.25, 0.125]], "relaxed_in": "r²SCAN+rVV10", "starting_structure": "a calculated one from the Alexandria database"}, "values": {"formation_energy_with_its_atom_put_in_its_element_eV": 3.58, "the_same_with_no_atom_moved_eV": 4.09, "element_as": "α-Ga (space group Cmce)", "change_of_net_moment_muB": null}, "ground_state": {"method": "r²SCAN+rVV10", "program": "our DFT code", "energy_above_hull_meV_per_atom": 8, "magnetic_order": "none"}, "notes_on_the_results": {"notes": ["Relaxing moves the nearest atoms: 4 As by 0.27 Å inwards. The distances that shorten by 0.4 Å or more, to under 3.6 Å, are 2 As–As from 3.95 to 3.46 Å.", "It has no moment in this cell, where both spins share an odd number of electrons equally, though a lone vacancy would have at least one unpaired. The crystal's gap in r²SCAN+rVV10 is 0.51 eV, and the vacancy leaves 3.0 holes in the valence band or near it. Electrons or holes crowd the band of so small a cell, and an estimate of that, 0.19 eV, has been taken off the energy. Even so, the vacancy's energy can lie 0.5 eV from a lone one's.", "A learned potential (PET-OMat) gave DFT its first guess, and found no other low minimum by pushing the atoms around this vacancy. Two further starting structures for DFT had a new bond between two of the vacancy's anions. Those gave no clearly lower form. Also relaxed: the same site from a starting structure with bonded anions, 0.46 eV higher (its largest move is As's 1.17 Å and its shortest new contact is As–As at 2.60 Å).", "The remaining notes are on the crystal's structure and ground state.", "At its size, the gap in r²SCAN+rVV10 is typically 20 to 40% too narrow, by our tests, and can be under half the real one."]}, "run_times": {"this_property": ["The learned potential PET-OMat, relaxations of a supercell with a vacancy (63 atoms, 1 defect position): 24 s on 16 vCPUs (Intel Xeon).", "Our DFT code, r²SCAN+rVV10 relaxation in a fixed cell, 4 runs (9 k-points): from 53 s (63 atoms, 5 steps) to 2.1 min (63 atoms, 9 steps) on 16 vCPUs (AMD EPYC), summing to 5.9 min.", "Our DFT code, r²SCAN+rVV10 single point, 8 runs (63 atoms): from 32 s (9 k-points) to 2.4 min (9 k-points, spin-polarised) on 16 vCPUs, summing to 12 min.", "Our DFT code, r²SCAN+rVV10 single point, 2 runs (8 atoms): 10 s (72 k-points) and 16 s (256 k-points) on 4 vCPUs (AMD EPYC).", "Together these used 4.8 vCPU-hours.", "Its runs, timed or not, include those on the perfect crystal, but not any shared ones behind its element's energy."]}}